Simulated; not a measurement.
{"formula": "La2CoMnO6", "space_group": "R-3", "property": "Bader charges", "method": {"name": "r²SCAN+U (U = 2.3 eV on Co and 1.7 eV on Mn), with Bader's analysis of the density", "program": "our DFT code", "known_error": "In our tests on over 100 crystals, our DFT code's and VASP's mean charges of an element differed by 0.01 e in the median, and by about 0.3 e at most, in perchlorates, where our DFT code's match a calculation with all the electrons."}, "notes": ["A Bader charge is not an oxidation state: in a salt it's usually smaller, and in an alloy it also counts how the atoms share the space.", "Our own script averages the atoms' charges, and gives any maximum of the density on a bond between two like atoms of a non-metal or metalloid to those atoms.", "The remaining notes are on the crystal's structure and ground state.", "In our tests on oxides, the gap in r²SCAN with a U missed measured ones by 0.5 eV on average, and was about as often too wide as too narrow.", "r²SCAN+U can choose the wrong magnetic order, or give one to a crystal that really has none."], "values": {"mean_charges_e": {"La": 2.16, "Co": 1.43, "Mn": 1.97, "O": -1.28}, "mean_basin_volumes_Å3": {"La": 17.3, "Co": 8.2, "Mn": 6.5, "O": 11.4}}, "structure": {"cell": {"a": 5.541, "c": 13.311}, "sites": [["La", "6c", 0, 0, 0.2511], ["Co", "3a", 0, 0, 0], ["Mn", "3b", 0, 0, 0.5], ["O", "18f", 0.0142, 0.444, 0.2481]], "relaxed_in": "r²SCAN+U (U = 2.3 eV on Co and 1.7 eV on Mn)", "starting_structure": "a calculated one from the Open Quantum Materials Database"}, "ground_state": {"method": "r²SCAN+U", "program": "our DFT code", "energy_above_hull_meV_per_atom": 0, "magnetic_order": "ferromagnetic"}, "run_times": {"this_property": ["Our DFT code, r²SCAN+U single point with Bader charges (10 atoms, 8×8×8 k-mesh, spin-polarised): 31 s on 16 vCPUs (AMD EPYC)."]}}